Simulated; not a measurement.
{"formula": "VAl14", "space_group": "P4_2/mnm", "property": "electric field gradients and quadrupole couplings", "method": {"name": "r²SCAN", "program": "dft", "known_error": "In our tests on 74 crystals, 83 quadrupole couplings of various elements lay typically 10% from the measured ones, and within 25% four times in five, though small ones can be far off."}, "notes": ["The gradients are for atoms at rest. Vzz is the tensor's principal value of largest size. A coupling is the size of eQVzz/h, for the isotope's tabulated quadrupole moment Q (Stone, IAEA, INDC(NDS)-0833, 2021). A site's number counts its element's sites in the structure's order."], "caution": "Some of these results are doubtful; see the notes after them.", "values": {"sites": {"V": {"Vzz_1e21_V_per_m2": null}, "Al1": {"Vzz_1e21_V_per_m2": -0.74, "asymmetry": 0.41, "Vzz_axis": "along c", "isotope": "27Al", "quadrupole_coupling_size_MHz": 2.61, "highest_NQR_line_MHz": 0.759}, "Al2": {"Vzz_1e21_V_per_m2": -2.13, "asymmetry": 0.3, "Vzz_axis": "at right angles to c", "isotope": "27Al", "quadrupole_coupling_size_MHz": 7.55, "highest_NQR_line_MHz": 2.23}, "Al3": {"Vzz_1e21_V_per_m2": -1.76, "asymmetry": 0.25, "Vzz_axis": "at right angles to c (towards a neighbouring Al)", "isotope": "27Al", "quadrupole_coupling_size_MHz": 6.23, "highest_NQR_line_MHz": 1.85}, "Al4": {"Vzz_1e21_V_per_m2": -2.46, "asymmetry": 0.46, "Vzz_axis": "at 37° to its shortest bond (to Al)", "isotope": "27Al", "quadrupole_coupling_size_MHz": 8.73, "highest_NQR_line_MHz": 2.52}}}, "structure": {"cell": {"a": 9.592, "c": 5.17}, "sites": [["V", "2a", 0, 0, 0], ["Al", "4f", 0.404, 0.404, 0], ["Al", "8i", 0.0721, 0.7362, 0], ["Al", "8i", 0.1304, 0.457, 0], ["Al", "8j", 0.172, 0.172, 0.2504]], "relaxed_in": "r²SCAN", "starting_structure": "a calculated one from the Open Quantum Materials Database"}, "ground_state": {"method": "r²SCAN", "program": "dft", "energy_above_hull_meV_per_atom": 93, "magnetic_order": "none"}, "notes_on_the_results": {"notes": ["In 10²¹ V/m², Vzz comes out as +0.37 (asymmetry 0.36) at V. That isn't given as a value, since it changes much with the k-points.", "By Löwdin's projections, Al2's p orbital along the axis of Vzz holds 0.78 electrons, and the two across it 0.67 each on average; Al3's p orbital along the axis of Vzz holds 0.74 electrons, and the two across it 0.66 each on average; Al4's p orbital along the axis of Vzz holds 0.76 electrons, and the two across it 0.66 each on average. These counts move charge from anions to cations, so they compare only between sites with like neighbours, and to about 0.03 electron. In our tests an imbalance of under 0.2 electron followed the gradient poorly."]}, "run_times": {"this_property": ["r²SCAN single point with electric field gradients, 2 runs (30 atoms): 7 s (108 k-points) and 13 s (250 k-points) on 16 vCPUs (Intel Xeon).", "r²SCAN single point (30 atoms, 192 k-points): 19 s on 16 vCPUs (Intel Xeon).", "Together these used 10 vCPU-minutes."]}}